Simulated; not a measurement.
{"formula": "MnPS3", "space_group": "P2_1/c", "property": "relaxed structure and formation energy", "method": {"name": "r²SCAN", "program": "dft", "known_error": "On compounds other than oxides and halides in our tests, it missed measured formation enthalpies by 0.06 eV per atom and volumes by 1.6% on average. Its competing phases and elements may have used any of our builds. Put on one zero, their energies agreed within 0.13 meV per atom in nine of ten, but about one magnetic run in fifty ended in another state."}, "notes": ["The hull is built from a list of measured and predicted phases of these elements, in the same method. Most of those were relaxed by a learned potential and then loosely by DFT, which in a few left the potential's cell as it was.", "In our tests the cohesive energies of 22 transition metals missed by 0.4 eV per atom on average, and a compound carries its elements' errors in proportion.", "A label such as S1 counts that element's sites, in the structure's order.", "r²SCAN can choose the wrong magnetic order, or give one to a crystal that really has none."], "caution": "Some of these results are doubtful; see the notes after them.", "values": {"formation_energy_eV_per_atom": -0.628, "energy_above_hull_meV_per_atom": 40, "cohesive_energy_eV_per_atom": 3.72, "band_gap_eV": 2.1, "gap_is_direct": false, "least_direct_gap_eV": 2.3, "density_g_per_cm3": 2.89, "volume_Å3_per_atom": 20.95, "magnetic_order": "antiferromagnetic", "kind_of_order_is_decided_in_this_method": true, "net_moment_μB_per_formula_unit": 0.0, "dimensions_of_bonding": 3, "is_polar": false, "nearest_neighbours_Å": {"P–S": 2.03, "Mn–S": 2.52}, "neighbours": {"Mn": "6 S at 2.52 to 2.70 Å [MnS₆ octahedron, angles 78 to 99°]", "P": "3 S at 2.03 Å and 1 P at 2.24 Å", "S1": "1 P at 2.03 Å and 2 Mn at 2.56 and 2.70 Å", "S2": "1 P at 2.03 Å and 2 Mn at 2.58 and 2.65 Å", "S3": "1 P at 2.03 Å and 2 Mn at 2.52 and 2.60 Å"}, "shortest_distances_of_other_pairs_Å": {"Mn–Mn": 3.78}, "lowest_mixture_of_other_formulas": [{"formula": "P4S7", "space_group": "P2_1/c", "share_of_atoms": 0.44, "formation_energy_eV_per_atom": -0.229, "structure_is_from": "the Materials Project"}, {"formula": "MnS", "space_group": "F-43m", "share_of_atoms": 0.32, "formation_energy_eV_per_atom": -1.12, "structure_is_from": "the Materials Project"}, {"formula": "MnPS4", "space_group": "C2/m", "share_of_atoms": 0.24, "formation_energy_eV_per_atom": -0.535, "structure_is_by_analogy": true}], "energy_above_that_mixture_meV_per_atom": -40}, "measured": ["Measured on MnPS3 (monoclinic, C2/m): band gap 3.0 eV.", "Measured on MnPS3 (layered MPS3 structure, C2/m): band gap 2.94 eV (5 K, optical).", "Measured on MnPS3 (monoclinic, C2/m): optical gap 3.0 eV.", "Measured on MnPS3 (C2/m): optical gap 2.94 eV (with localised transitions between d levels at lower energies, at 5 K)."], "structure": {"cell": {"a": 6.437, "b": 5.841, "c": 12.31, "beta": 115.16}, "sites": [["Mn", "4e", 0.1909, 0.0148, 0.1664], ["P", "4e", 0.3465, 0.5668, 0.4213], ["S", "4e", 0.1509, 0.2032, 0.8301], ["S", "4e", 0.1625, 0.746, 0.4912], ["S", "4e", 0.4891, 0.7374, 0.8342]], "relaxed_in": "r²SCAN", "before_relaxation": {"source": "a calculated one from the Open Quantum Materials Database", "space_group": "P2_1/c", "cell": {"a": 6.443, "b": 5.942, "c": 12.091, "beta": 115.2}, "sites": [["Mn", "4e", 0.1954, 0.0322, 0.1677], ["P", "4e", 0.3477, 0.5774, 0.4225], ["S", "4e", 0.1424, 0.1772, 0.8205], ["S", "4e", 0.1651, 0.7437, 0.4993], ["S", "4e", 0.4961, 0.7171, 0.8412]]}}, "notes_on_the_results": {"notes": ["DFT reaches this structure both by itself and after a learned potential has taken the relaxation's first steps. No distortion of lower symmetry was looked for, except any that an order of spins or orbitals brings, so the crystal may be unstable against one.", "Through its 6 S, Mn shares edges with 1 Mn and 1 P, and corners with 4 Mn (Mn–S–Mn 131 to 132°) and 4 P. Through its 3 S, P shares an edge with 1 Mn, and corners with 4 Mn.", "The formation energy is relative to antiferromagnetic δ-Mn (lower in r²SCAN than its usual form), black P (measured enthalpies usually start from red P or else from white P, which lies higher) and orthorhombic S₈.", "The crystal lies 40 meV per atom above another structure of this formula, one from the Materials Project in space group C2/m. That structure has a formation energy of −0.668 eV per atom and 21.9 Å³ per atom, and is listed with 10 atoms in its primitive cell. On its own mesh of k-points, that structure's gap is 2.1 eV in r²SCAN (a full calculation may find another magnetic order, and a gap that differs by about 1 eV). The Materials Project or the COD lists a sample in that space group.", "The MnS in the mixture lies 45 meV per atom below its usual form, which is in space group Fm-3m (COD 9008675).", "The band gap is indirect, from the zone-boundary point k = (0, 0.5, 0) to the zone-boundary point k = (0.5, 0, 0). The least direct gap lies at the zone-boundary point k = (0.5, 0, 0). Here k is in the reciprocal axes of the conventional cell.", "Without a U, the gap in r²SCAN of a compound with moments on an open d shell can be several times too narrow."]}, "run_times": {"relaxation_and_ground_state": ["The learned potential PET-OMat, first guess at the structure, which DFT may not use (20 atoms): 10 s on 4 vCPUs (AMD EPYC).", "r²SCAN single point, 7 runs (20 atoms, 24 k-points, spin-polarised): from 18 s (light settings) to 44 s on 4 vCPUs, summing to 4.0 min.", "r²SCAN single point, 13 runs (spin-polarised): from 7 s (40 atoms, 12 k-points, light settings) to 19 s (20 atoms, 100 k-points) on 16 vCPUs (AMD EPYC), summing to 2.1 min.", "r²SCAN relaxation, 3 runs (20 atoms, spin-polarised, 6 steps): from 10 s (18 k-points) to 15 s (24 k-points) on 16 vCPUs (AMD EPYC), summing to 37 s.", "r²SCAN single point with band energies, 3 runs (20 atoms, 100 k-points, spin-polarised): from 39 s (bands at 54 k-points) to 47 s (bands at 102 k-points) on 16 vCPUs (AMD EPYC), summing to 2.2 min.", "Together these used 96 vCPU-minutes."]}}